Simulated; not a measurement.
{"formula": "HfZrNi2Pd2In2", "space_group": "P-4m2", "property": "Bader charges", "method": {"name": "r²SCAN, with Bader's analysis of the density", "program": "our DFT code", "known_error": "In our tests on over 100 crystals, our DFT code's and VASP's mean charges of an element differed by 0.01 e in the median, and by about 0.3 e at most, in perchlorates, where our DFT code's match a calculation with all the electrons."}, "notes": ["Sites are numbered by element in the order of the structure's list, and are given only where an element's atoms differ by 0.05 e or more.", "A Bader charge is not an oxidation state: in a salt it's usually smaller, and in an alloy it also counts how the atoms share the space.", "Our own script averages the atoms' charges, and gives any maximum of the density on a bond between two like atoms of a non-metal or metalloid to those atoms.", "Electrons between the atoms, as in an electride, count as an atom's unless the density has a maximum there.", "The values leave out spin–orbit coupling."], "values": {"mean_charges_e": {"Hf": 1.65, "Zr": 1.62, "Ni": -0.71, "Pd": -1.1, "In": 0.18}, "charges_of_unlike_sites_e": {"In1": 0.21, "In2": 0.15}, "mean_basin_volumes_Å3": {"Hf": 13.6, "Zr": 13.7, "Ni": 15.7, "Pd": 19.4, "In": 17.4}}, "structure": {"cell": {"a": 4.53, "c": 6.456}, "sites": [["Hf", "1a", 0, 0, 0], ["Zr", "1c", 0.5, 0.5, 0.5], ["Ni", "2g", 0, 0.5, 0.2462], ["Pd", "2g", 0, 0.5, 0.754], ["In", "1b", 0.5, 0.5, 0], ["In", "1d", 0, 0, 0.5]], "relaxed_in": "r²SCAN", "starting_structure": "a calculated one from the Open Quantum Materials Database"}, "ground_state": {"method": "r²SCAN", "program": "our DFT code", "energy_above_hull_meV_per_atom": 54, "magnetic_order": "none"}, "run_times": {"this_property": ["Our DFT code, r²SCAN single point with Bader charges (8 atoms, 640 k-points): 54 s on 4 vCPUs (AMD EPYC)."]}}